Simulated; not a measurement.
{"formula": "CsZn2NpCl8", "space_group": "R-3", "property": "refractive index and optical absorption", "method": {"name": "r²SCAN+rVV10 by independent particles, moved to HSE06's gap, without excitons, local fields, phonons or spin–orbit coupling", "program": "dft", "known_error": "We have no test on magnets, and in our tests on 54 other crystals with direct gaps over 1.2 eV, it missed the refractive index measured below the gap by 3% on average."}, "notes": ["Spin–orbit coupling, which is left out, splits a partly filled f shell, and may change the gap and this spectrum markedly.", "The onsets share the error of HSE06's gap. We have no test on such magnets, and in our tests on four magnetic dioxides of actinides HSE06 missed the measured gap by 0.3 eV on average.", "The remaining notes are on the crystal's structure and ground state.", "A partly filled 5f shell has several states in r²SCAN, and a calculation can end in one that is up to 0.1 eV per atom above the lowest, with another gap and another ranking of the magnetic orders.", "The ground state's moments on neptunium are the spins alone, without the orbital moments that spin–orbit coupling brings. The real moments on neptunium, and their order, may be quite different, or they may vanish.", "r²SCAN puts the filled 5f levels of neptunium too high and the empty ones too low, so the real gap may be much wider than r²SCAN's, as it was by 1.5 to 2 eV in our tests of three dioxides.", "r²SCAN+rVV10 can choose the wrong magnetic order, or give one to a crystal that really has none."], "caution": "Some of these results are doubtful; see the notes after them.", "values": {"refractive_index_at_long_wavelengths": 1.72, "electronic_permittivity": 2.97, "refractive_index_at_589_nm": 1.75, "refractive_index_at_589_nm_by_polarisation": {"across c": 1.73, "along c": 1.77}, "birefringence_at_long_wavelengths": 0.027, "birefringence_at_589_nm": 0.031, "abbe_number": 45, "onset_of_direct_absorption_at_1_per_μm_eV": 4.92, "onset_above_band_gap_eV": 1.05, "onset_of_direct_absorption_at_10_per_μm_eV": 5.1, "direct_absorption_at_589_nm_per_μm": 0, "efficiency_of_an_ideal_solar_cell_0.5_μm_thick_by_direct_absorption_percent": 0.0}, "structure": {"cell": {"a": 6.405, "c": 28.137}, "sites": [["Cs", "3a", 0, 0, 0], ["Zn", "6c", 0, 0, 0.2557], ["Np", "3b", 0, 0, 0.5], ["Cl", "6c", 0, 0, 0.3332], ["Cl", "18f", 0.0167, 0.3398, 0.7756]], "relaxed_in": "r²SCAN+rVV10", "starting_structure": "a calculated one from the Alexandria database"}, "ground_state": {"method": "r²SCAN+rVV10", "program": "dft", "energy_above_hull_meV_per_atom": 51, "magnetic_order": "ferromagnetic", "kind_of_order_is_decided_in_this_method": false}, "notes_on_the_results": {"notes": ["Every transition is moved up by 1.95 eV, which makes the least direct gap 3.89 eV, as in HSE06. That is also its band gap, to within 0.02 eV.", "The transition across r²SCAN+rVV10's least direct gap, at Γ, is forbidden or nearly so: its Kane energy 2|p|²/m is under 0.01 eV. The first transition at that point whose mean Kane energy is 1 eV or more lies 2.93 eV higher.", "Direct absorption that is under 1 per μm, but can still matter in a thick piece, begins at the least direct gap of 3.89 eV.", "Up to 11 eV, the mean ε₂, smoothed by 0.1 eV, has peaks of 0.88 at 5.5 eV and 3.0 at 9.2 eV.", "The shift exceeds the gap that it corrects, so the strength of the absorption near the edge is uncertain. Where that absorption is strong, the index is uncertain too, even at long wavelengths. In a magnet one shift for all transitions is crude, and those within an ion's own shell, which colour many such crystals, are missing. With Np, spin–orbit coupling could lower the edge by anything from almost nothing to about 1.2 eV, and no value from this spectrum is corrected for that. If p, d or f levels of Np form a band edge, spin–orbit coupling mixes them, which can brighten a weak or forbidden transition, though not one that parity forbids. r²SCAN+rVV10 misplaces the f levels of Np, so the transitions from or to them are unreliable.", "The remaining notes are on the crystal's structure and ground state.", "The crystal's relaxation moved far from the starting structure.", "The magnetic order is undecided, since the lowest states are too close to rank with confidence."]}, "run_times": {"this_property": ["HSE06 single point with band energies, 2 runs (12 atoms, 25 k-points, bands at 6 k-points, spin-polarised): 4.1 to 7.0 min each on 16 vCPUs (Intel Xeon).", "PBEsol+U single point, 2 runs (12 atoms, 16 k-points, spin-polarised): 9 to 86 s each on 4 vCPUs (Intel Xeon).", "PBEsol+U search for the lowest filling of the orbitals (12 atoms, 16 k-points, spin-polarised, light settings): 2.4 min on 4 vCPUs (Intel Xeon).", "r²SCAN+rVV10 single point with independent-particle optics, 2 runs (12 atoms, 200 k-points, spin-polarised): 59 s (1 k-point for the optics, 35 empty bands) and 2.5 min (72 empty bands, k·p interpolation between the k-points) on 16 vCPUs.", "Together these used 4.2 vCPU-hours."]}}